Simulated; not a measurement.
{"conductor": "MoSi2 (C11b)", "space_group": "I4/mmm (139)", "shape": "a free-standing (110) film", "atoms_in_the_bare_cut's_repeat": "Mo5Si10", "cover_on_the_upper_face": "Cl", "nominal_thickness_nm_at_r²SCAN's_lattice": 1.13, "series": ["The (110) films of MoSi2 (C11b), with Cl on the upper face", "Covers on the 1.13 nm (110) film of MoSi2 (C11b)"], "about": "The ballistic conductance counts the channels that are open along the current, with the atoms at rest. It's the most that this perfect periodic structure could pass, with ideal contacts, and isn't a resistivity: a real line conducts far less once it's longer than a mean free path, and roughness can scatter its surface's states most.", "method": "Plane-wave PAW DFT in VASP, in r²SCAN, PBEsol and RPBE, at 450 eV, with the datasets Si, Cl and Mo_pv, about 13 Å of vacuum and no dipole correction. The structure is r²SCAN's, and in PBEsol and RPBE it's scaled evenly to that method's own bulk volume, without being relaxed again. The self-consistent run, which gives the work function, has a Gaussian smearing of 0.06 eV, and k-points that span 60 Å or more. In its fixed potential we took the bands and their slopes at 640 k-points in r²SCAN, on a mesh that is 2 times as fine near the Fermi level. Our own script then continued each level linearly across its cell of that mesh, found the chemical potential at 300 K, and averaged the number of open channels over the electrons' energies. The bulk's values are calculated likewise, along the same direction. The nominal thickness is that of a layer that holds the conductor's atoms at the bulk's mean volume for an atom. The adsorption energy is over the bare film and half of a molecule of Cl2, at 0 K and with no zero-point energy, so a negative one binds. 1 fΩ m² is 10⁻¹⁵ Ω m², and one quantum is 77.5 µS.", "structure_found_by": "It's a flat cut through the crystal. It keeps r²SCAN's bulk lattice along its plane, in the shortest repeat. PBEsol relaxed all its atoms, both as cut and from a shaken start with no symmetry. The shaken one ended no lower, to within 6 meV, so r²SCAN then relaxed the other. Longer repeats and other packings weren't searched, so it needn't be the lowest form, and a real film might reconstruct or break up. One Cl atom in each repeat was then set on the upper face at 6 places in turn, and the whole film was shaken and relaxed in PBEsol. Those ended up to 0.08 eV apart, and r²SCAN relaxed the lowest, in any symmetry that it nearly had and that cost it no energy. It did the same for the next that was over 0.02 eV higher, and this is the lower of the two. Other coverages, other orders and starts beneath the face weren't tried. The cover has one atom in each repeat of the bare film, or 5.6 per nm². It's perfectly ordered, so it changes the bands but scatters nothing. Its atoms lie 4.5 Å apart, in rows that are 3.9 Å apart and run at 60° to [1-1-1] and 60° to [1-10]. r²SCAN's relaxation has 0.1 eV of smearing, and k-points that span 40 Å or more. With those it also tried a start with parallel moments and one with mixed signs. No moment of 0.1 μB stayed that lowers the cell by 3 meV, so the final runs start with no spin.", "tests": "Our sums gave free electrons' exact conductance within 1% in one, two and three dimensions, but they can miscount at a node or a small gap, usually upwards, unless the mesh there is very fine. Several metals' bulk conductances are within about 1% of those that a second code, our DFT code, gave by another method, and CoSi's and CuAl2's within 3%. A finer mesh moved most tested bulks' by at most about 1%. In seven films, of Cu, Ru, Mo, NiAl, MoP, CoSi and NbAs, a cutoff of 600 eV, 5 Å more vacuum, denser k-points or a finer mesh for the bands moved r²SCAN's conductance by at most 1.1%, its excess energy by 0.4% and its work function by 0.03 eV (0.7%). ", "lab_check": "The conductance hasn't been checked against measurements. The work functions missed our check, on 24 clean faces of ten elements, in films of 1.5 nm or more, against Derry, Kern and Worth's recommended values (as arXiv:1902.07811 quotes them). On average r²SCAN's were 0.28 eV (5.9%) off, PBEsol's 0.20 eV (4.2%) and RPBE's 0.41 eV (8.7%), mostly too low, where our mark was 5%. Their changes between faces were 38 to 43% off, against a mark of 35%, though about 89% had the right sign.", "results": {"r²SCAN": {"ballistic_conductance_along": {"[1-1-1]": {"in_quanta_of_2e2_over_h_per_nm_of_width": 5.5, "per_area_of_the_cross_section_per_fOhm_m2": 0.376, "the_bulk's_per_fOhm_m2": 0.135, "over_the_bulk's": 2.78, "over_the_bare_film's": 1.2, "quanta_with_the_chemical_potential_shifted_by_eV": {"-0.2": 5.68, "-0.1": 4.92, "+0.1": 5.42, "+0.2": 4.96}, "conductivity_over_the_bulk's_if_all_states_had_one_lifetime": 1.7}, "[1-10]": {"in_quanta_of_2e2_over_h_per_nm_of_width": 5.2, "per_area_of_the_cross_section_per_fOhm_m2": 0.356, "the_bulk's_per_fOhm_m2": 0.113, "over_the_bulk's": 3.16, "over_the_bare_film's": 0.932, "quanta_with_the_chemical_potential_shifted_by_eV": {"-0.2": 4.99, "-0.1": 4.55, "+0.1": 5.48, "+0.2": 5.68}, "conductivity_over_the_bulk's_if_all_states_had_one_lifetime": 2.1}}, "density_of_states_at_the_chemical_potential_per_eV_and_atom_of_the_conductor": 0.391, "the_bulk's_density_of_states": 0.0679, "mean_of_the_two_faces'_work_functions_eV": 5.14, "adsorption_energy_eV_per_atom": -2.06}, "PBEsol": {"lengths_scaled_by": 0.9975, "ballistic_conductance_along": {"[1-1-1]": {"in_quanta_of_2e2_over_h_per_nm_of_width": 5.91, "per_area_of_the_cross_section_per_fOhm_m2": 0.405, "the_bulk's_per_fOhm_m2": 0.156, "over_the_bulk's": 2.6, "over_the_bare_film's": 1.18, "quanta_with_the_chemical_potential_shifted_by_eV": {"-0.2": 5.72, "-0.1": 5.39, "+0.1": 5.71, "+0.2": 5.28}, "conductivity_over_the_bulk's_if_all_states_had_one_lifetime": 1.59}, "[1-10]": {"in_quanta_of_2e2_over_h_per_nm_of_width": 5.75, "per_area_of_the_cross_section_per_fOhm_m2": 0.394, "the_bulk's_per_fOhm_m2": 0.122, "over_the_bulk's": 3.24, "over_the_bare_film's": 0.969, "quanta_with_the_chemical_potential_shifted_by_eV": {"-0.2": 5.03, "-0.1": 4.93, "+0.1": 5.79, "+0.2": 5.99}, "conductivity_over_the_bulk's_if_all_states_had_one_lifetime": 2.0}}, "density_of_states_at_the_chemical_potential_per_eV_and_atom_of_the_conductor": 0.433, "the_bulk's_density_of_states": 0.0801, "mean_of_the_two_faces'_work_functions_eV": 5.12, "adsorption_energy_eV_per_atom": -2.0}, "RPBE": {"lengths_scaled_by": 1.0085, "ballistic_conductance_along": {"[1-1-1]": {"in_quanta_of_2e2_over_h_per_nm_of_width": 5.67, "per_area_of_the_cross_section_per_fOhm_m2": 0.385, "the_bulk's_per_fOhm_m2": 0.145, "over_the_bulk's": 2.65, "over_the_bare_film's": 1.18, "quanta_with_the_chemical_potential_shifted_by_eV": {"-0.2": 5.5, "-0.1": 5.24, "+0.1": 5.52, "+0.2": 5.27}, "conductivity_over_the_bulk's_if_all_states_had_one_lifetime": 1.61}, "[1-10]": {"in_quanta_of_2e2_over_h_per_nm_of_width": 5.43, "per_area_of_the_cross_section_per_fOhm_m2": 0.368, "the_bulk's_per_fOhm_m2": 0.116, "over_the_bulk's": 3.18, "over_the_bare_film's": 0.959, "quanta_with_the_chemical_potential_shifted_by_eV": {"-0.2": 4.86, "-0.1": 4.78, "+0.1": 5.46, "+0.2": 5.78}, "conductivity_over_the_bulk's_if_all_states_had_one_lifetime": 2.07}}, "density_of_states_at_the_chemical_potential_per_eV_and_atom_of_the_conductor": 0.428, "the_bulk's_density_of_states": 0.0802, "mean_of_the_two_faces'_work_functions_eV": 5.01, "adsorption_energy_eV_per_atom": -1.73}}, "agreement_on_the_conductance_per_area": {"[1-1-1]": {"range_across_methods_as_percent_of_their_mean": 7, "it_is": "above the bulk's in every method"}, "[1-10]": {"range_across_methods_as_percent_of_their_mean": 10, "it_is": "above the bulk's in every method"}}, "inside_the_film": {"about": "In r²SCAN. The shares of the conductance along [1-1-1] weigh each state by its projections on the atoms' spheres, which favour d orbitals.", "layers": 5, "spacings_of_the_top_layers_in_the_bulk_and_here_A": [[2.265, 2.237], [2.265, 2.274], [2.265, 2.27]], "the_cover": {"atoms_per_nm2": 5.6, "height_over_the_conductor's_highest_atom_A": 2.38, "bonds_within_1.25_times_its_shortest_A": {"Mo": [2.38]}, "percent_of_the_conductance": 7.7}, "percent_of_the_conductance_by_layer_from_the_top": [["MoSi2", 34.5], ["MoSi2", 5.5], ["MoSi2", 6.7], ["MoSi2", 8.6], ["MoSi2", 37.0]]}, "structure_in_r²SCAN": {"repeat_A": [[4.5187, 0.0, 0.0], [2.2478, 3.9199, 0.0]], "currents'_directions": {"[1-1-1]": [1.0, 0.0, 0.0], "[1-10]": [0.501, -0.865, 0.0]}, "atoms_A": [["Si", 4.465, 2.587, 7.522], ["Si", 2.263, 1.311, 7.522], ["Mo", -0.019, -0.011, 7.594], ["Si", 1.091, 0.632, 9.751], ["Si", 5.637, 3.266, 9.751], ["Mo", 3.364, 1.949, 9.791], ["Si", 4.486, 2.598, 12.031], ["Si", 2.243, 1.299, 12.031], ["Mo", -0.019, -0.011, 12.041], ["Si", 1.094, 0.634, 14.315], ["Si", 5.634, 3.264, 14.315], ["Mo", 3.364, 1.949, 14.293], ["Si", 4.472, 2.59, 16.528], ["Si", 2.257, 1.307, 16.528], ["Mo", -0.019, -0.011, 16.578], ["Cl", -0.019, -0.011, 18.956]]}, "run_times": ["r²SCAN relaxation of a bulk crystal, in VASP, 2 runs (3 atoms): 66 to 120 s each on 16 vCPUs (AMD EPYC).", "r²SCAN bands of a bulk crystal, in VASP (3 atoms): 1,870 s on 32 vCPUs (AMD EPYC).", "PBEsol relaxation of a bulk crystal, in VASP, 2 runs (3 atoms): 22 to 82 s each on 16 vCPUs (AMD EPYC).", "PBEsol bands of a bulk crystal, in VASP (3 atoms): 636 s on 32 vCPUs (AMD EPYC).", "RPBE relaxation of a bulk crystal, in VASP, 2 runs (3 atoms): 21 to 88 s each on 16 vCPUs (AMD EPYC).", "RPBE bands of a bulk crystal, in VASP (3 atoms): 575 s on 32 vCPUs (AMD EPYC).", "PBEsol relaxation of a film, in VASP, 10 runs (15 to 16 atoms): 97 to 1,538 s each on 16 vCPUs (AMD EPYC, Intel Xeon).", "r²SCAN relaxation of a film, in VASP, 3 runs (15 to 16 atoms): 746 to 1,703 s each on 16 vCPUs (AMD EPYC).", "r²SCAN single point of a film, in VASP, 7 runs (15 to 16 atoms): 470 to 1,684 s each on 16 vCPUs (AMD EPYC).", "r²SCAN bands of a film, in VASP, 2 runs (15 to 16 atoms): 5,266 to 9,824 s each on 16 vCPUs (AMD EPYC).", "r²SCAN single point of a bulk crystal, in VASP (3 atoms): 159 s on 16 vCPUs (Intel Xeon).", "PBEsol bands of a film, in VASP, 2 runs (15 to 16 atoms): 2,489 to 2,650 s each on 16 vCPUs (AMD EPYC, Intel Xeon).", "PBEsol single point of a bulk crystal, in VASP (3 atoms): 127 s on 16 vCPUs (AMD EPYC).", "RPBE bands of a film, in VASP, 2 runs (15 to 16 atoms): 938 to 3,427 s each on 16 vCPUs (AMD EPYC).", "RPBE single point of a bulk crystal, in VASP (3 atoms): 90 s on 16 vCPUs (Intel Xeon).", "PBEsol relaxation of a film, in VASP, which ended unfinished (16 atoms): 2,186 s on 16 vCPUs (Intel Xeon).", "r²SCAN relaxation of a molecule, in VASP, 2 runs (2 atoms): 20 to 36 s each on 16 vCPUs (Intel Xeon).", "r²SCAN single point of a molecule, in VASP (2 atoms): 18 s on 16 vCPUs (AMD EPYC).", "PBEsol single point of a film, in VASP (15 atoms): 172 s on 16 vCPUs (AMD EPYC).", "PBEsol relaxation of a molecule, in VASP, 2 runs (2 atoms): 10 to 11 s each on 16 vCPUs (Intel Xeon).", "PBEsol single point of a molecule, in VASP (2 atoms): 6 s on 16 vCPUs (Intel Xeon).", "RPBE single point of a film, in VASP (15 atoms): 250 s on 16 vCPUs (AMD EPYC).", "RPBE relaxation of a molecule, in VASP, 2 runs (2 atoms): 8 to 14 s each on 16 vCPUs (AMD EPYC).", "RPBE single point of a molecule, in VASP (2 atoms): 9 s on 16 vCPUs (AMD EPYC)."]}